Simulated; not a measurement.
{"formula": "Tl3Mn2PaSe6", "space_group": "C2/m", "property": "effective masses", "method": {"name": "r²SCAN+rVV10 without spin–orbit coupling or phonons, as the bare bands' conductivity masses, averaged over each edge's carriers at 300 K", "program": "The DFT code and BoltzTraP2 26.3.1"}, "notes": ["A carrier's mass is the harmonic mean over directions.", "The distance to the next band is the least at one k-point, among the states within 0.1 eV of the edge.", "The moments are held in their order, which a real crystal may have lost at 300 K. Another order, even of nearly the same energy, can halve or double a heavy mass.", "In reality an actinide's 5f bands are much changed by spin–orbit coupling and by correlation, which are left out, so the figures for any edge that is made of them are only a rough guide.", "The remaining notes are on the crystal's structure and ground state.", "Few compounds of Pa have been made, so a missing competing phase is likelier than usual.", "Without a U, the gap in r²SCAN+rVV10 of a compound with moments on an open d shell can be several times too narrow.", "With spin–orbit coupling a gap in r²SCAN+rVV10 is usually too narrow, so it needn't be nearer the real one than the gap without.", "r²SCAN+rVV10 can choose the wrong magnetic order, or give one to a crystal that really has none."], "caution": "Some of these results are doubtful; see the notes after them.", "values": {"electron_mass_mₑ": 8.5, "electron_masses_by_direction_mₑ": {"at 7° from the normal to the ab plane": 4.7, "along b": 13, "at 7° from a": 15}, "electron_density_of_states_mass_mₑ": 6.3, "effective_density_of_conduction_states_at_300_K_per_cm3": 4e+20, "distance_to_the_next_conduction_band_of_its_spin_eV": 0.0, "hole_mass_mₑ": 1.5, "hole_masses_by_direction_mₑ": {"along [101]": 0.88, "along b": 1.5, "at 9° from [10−1]": 4.9}, "hole_density_of_states_mass_mₑ": 3.3, "effective_density_of_valence_states_at_300_K_per_cm3": 1.5e+20, "distance_to_the_next_valence_band_of_its_spin_eV": 0.0}, "structure": {"cell": {"a": 6.828, "b": 11.83, "c": 8.087, "beta": 106.36}, "sites": [["Tl", "2a", 0, 0, 0], ["Tl", "4g", 0, 0.335, 0], ["Mn", "4h", 0, 0.1668, 0.5], ["Pa", "2d", 0, 0.5, 0.5], ["Se", "4i", 0.2272, 0, 0.6977], ["Se", "8j", 0.2352, 0.3309, 0.6981]], "relaxed_in": "r²SCAN+rVV10", "starting_structure": "a calculated one from the Alexandria database"}, "ground_state": {"method": "r²SCAN+rVV10", "program": "dft", "energy_above_hull_meV_per_atom": 0, "magnetic_order": "antiferromagnetic"}, "notes_on_the_results": {"notes": ["The magnetic cell is twice as large as the crystal's primitive cell. That folds the bands, so the next band can be the same one, brought from another wavevector.", "The remaining notes are on the crystal's structure and ground state.", "The ground state's band edges weren't searched for again with spin–orbit coupling, so its gap with that may be too wide."], "on_the_method": {"known_error": "We have no test on magnets or on bands as narrow as its electrons', whose masses depend strongly on the functional, and whose real carriers often hop as small polarons."}}, "run_times": {"this_property": ["r²SCAN+rVV10 single point with band energies, 7 runs (24 atoms, 96 k-points, spin-polarised): from 64 s (bands at 1 k-point) to 6.2 min (bands at 265 k-points) on 16 vCPUs, summing to 19 min.", "BoltzTraP2, band interpolation and Boltzmann transport (24 atoms, 32 bands, 545 irreducible k-points): 45 s on 4 vCPUs (Intel Xeon).", "Together these used 5.2 vCPU-hours."]}}